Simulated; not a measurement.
{"formula": "K4U3TiO12", "space_group": "I4/mmm", "property": "magnetic ground state among collinear orders", "method": {"name": "r²SCAN+U (U = 1 eV on uranium and 1.4 eV on Ti)", "program": "dft", "known_error": "On oxides and halides of Ce and uranium we have tested it on only two measured magnets, which are too few to give its error."}, "notes": ["The moments are spins alone, and a site's is that within a sphere whose radius is about 0.4 of its atom's shortest bond.", "A label such as U2 counts that element's sites, in the structure's order.", "The values with spin–orbit coupling rest on a further run, with no atom moved and the spins started along c. All the others leave it out. A small change in an actinide's spin doesn't show that the coupling matters little.", "The moments on uranium are the spins alone, without the orbital moment, which opposes the spin and is usually as large or larger. The real moments on uranium, and their order, may be quite different, or they may vanish.", "In our tests on UO₂, CeO₂ and CeF₃, the gap in r²SCAN+U was about 1 to 3 eV too narrow (against the measured gaps in Chen and Kaltsoyannis, J. Phys. Chem. C 126, 11426, 2022; Lukens et al., Chemical Science, 2023; and Itoh et al., Journal of Luminescence, 2009).", "With spin–orbit coupling a gap in r²SCAN+U is usually too narrow, so it needn't be nearer the real one than the gap without.", "With a U, an order of the d orbitals can distort a crystal far more than it really does."], "caution": "Some of these results are doubtful; see the notes after them.", "structure": {"cell": {"a": 8.395, "c": 8.409}, "sites": [["K", "8f", 0.25, 0.25, 0.25], ["U", "2a", 0, 0, 0], ["U", "4c", 0, 0.5, 0], ["Ti", "2b", 0, 0, 0.5], ["O", "4d", 0, 0.5, 0.25], ["O", "4e", 0, 0, 0.2483], ["O", "8i", 0.2456, 0, 0], ["O", "8j", 0.2603, 0.5, 0]], "relaxed_in": "r²SCAN+U (U = 1 eV on uranium and 1.4 eV on Ti)", "starting_structure": "a calculated one from the Alexandria database"}, "values": {"magnetic_order": "antiferromagnetic", "kind_of_order_is_decided_in_this_method": true, "net_moment_μB_per_formula_unit": 0.0, "site_moments_μB": {"U2": [0.89, -0.89]}, "with_spin_orbit": {"sizes_of_spin_moments_μB": {"U": {"from": 0.0, "to": 0.83}}}, "without_it_on_the_same_k_points": {"sizes_of_spin_moments_μB": {"U": {"from": 0.0, "to": 0.89}}}, "list_of_orders": [{"order": "the ground state's order (spins opposed in all of the U2–U2 pairs at 4.20 Å and all at 5.94 Å)", "energy_meV_per_magnetic_atom": -5.9}, {"order": "spins opposed in all of the U2–U2 pairs at 4.20 Å and none at 5.94 Å", "energy_meV_per_magnetic_atom": -5.8}, {"order": "spins opposed in all of the U2–U2 pairs at 4.20 Å and half at 5.94 Å", "energy_meV_per_magnetic_atom": -5.7}, {"order": "spins opposed in half of the U2–U2 pairs at 4.20 Å and half at 5.94 Å", "energy_meV_per_magnetic_atom": -2.7}, {"order": "parallel spins", "energy_meV_per_magnetic_atom": 0}]}, "ground_state": {"method": "r²SCAN+U", "program": "dft", "energy_above_hull_meV_per_atom": 52}, "notes_on_the_results": {"notes": ["By their coarse meshes of k-points, the list's energies can be several meV off.", "The crystal's relaxation began in space group Im-3m with 20 atoms in the primitive cell, and didn't keep that symmetry.", "Spins are opposed in all of the U2–U2 pairs at 4.20 Å and in all at 5.94 Å. The spins form alternating (101) layers, 3.0 Å apart. In the usual cubic axes of the undistorted crystal, they are (110) layers. The pairs that O bridges at over 140° are U–O–U at 4.20 Å (180°), all opposed.", "This is the lowest state found from eight collinear starts. The list's distances and energies, per magnetic atom, are from rougher runs with fewer k-points, on the structure relaxed from parallel spins. With the full k-points, and relaxed only where that promised a gain, this state lies 5.9 meV per magnetic atom below parallel spins. Relaxing this order promised next to no gain, so its structure is the one to which the parallel start relaxed. The list leaves out further states, from +0.1 up. The atoms that count as magnetic here are 2/3 of the U.", "The electrons with a U may settle in several states, and this is the lowest that a search found in this cell. The orbitals with a U have less symmetry than the starting structure, and the atoms were free to follow. A run that starts from free atoms' orbitals, with high parallel spins, ends instead in a metal. That lies 8 meV per atom above the lowest state that a search of the orbitals finds, with both on a starting guess that a learned potential had relaxed and DFT hadn't."]}}